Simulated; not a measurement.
{"material": "amorphous Hf₈₈Zr₁₂ oxide", "nominal_atomic_percent": {"Hf": 29.33, "O": 66.67, "Zr": 4.0}, "how_its_cells_were_made": "The learned potential PET-MAD-S 1.6 cooled 6 melts of about 99 atoms (starting temperature 4300 to 4500 K) at 95 to 290 K/ps, with its pressure corrected to DFT's, to 45% of their starting temperature, and then to 300 K in a few ps. VASP, in r²SCAN+rVV10 without spin, then relaxed each glass's atoms and volume at 0 K. Springs kept the hot anions from pairing. So fast a quench leaves more disorder than a real glass has, and the composition may really crystallise or unmix.", "cells": 6, "density": {"method": "The volume that VASP's r²SCAN+rVV10 gave after the learned potential's quench.", "known_error": "It was 4% from the measured density (root mean square) in 45 oxide glasses and dense films.", "g_per_cm3": 9.06}, "thermal_conductivity": {"method": "Calculated by the harmonic theory of Allen and Feldman, in r²SCAN+rVV10 without spin, by our plane-wave PAW DFT code. That relaxed each cell's atoms again at its volume, to 0.003 eV/Å, and found its force constants by perturbation theory, at 500 eV and Γ. They were interpolated to 4×4×4 wavevectors, with the long-ranged forces of the Born charges. A mode's diffusivity sums its couplings to the others by the heat flux, and we gave that sum's delta function a Gaussian's standard deviation of 1.1 to 1.2 meV, which is four spacings of the lower half of the modes. The modes have Bose–Einstein statistics, and the structure is frozen at every temperature. Anharmonicity, the long free paths of sound waves, any electrons' heat and a film's interfaces are left out.", "known_error": "It usually reads low, and it failed its check on films. For about 55 bulk oxide glasses at room temperature, it gave a median 0.8 of the measured value, and 0.65 to 1.1 for eight in ten. About a quarter of those were measured as diffusivities, which we multiplied by our own heat capacities. For 19 oxide and nitride films the median was 0.8 too, but that range was 0.5 to 1.6, and it predicted the changes between one laboratory's films no better than assuming none. In–Zn and In–Ga–Zn oxides read 0.45 to 0.75, and no oxide of Hf or Zr could be checked. Other temperatures are nearly unchecked, and the cold values can be much lower still, as Si₃N₄'s was at 100 K.", "numerical_tests": "In tests on three to fourteen oxide cells each, other k-points, a higher cutoff or HSE06 moved the value at 300 K by under 2%. Twice the atoms moved Al₂O₃'s by 2%, and SiO₂'s by −1 ± 8%. VASP's force constants, with our own sum, agreed within 3% in two cells.", "cautions": ["Some of these results are doubtful; see the notes after them."], "at_300_k_w_per_m_k": 0.886, "its_standard_error_over_the_cells": 0.02, "by_cell_at_300_k_w_per_m_k": {"1": 0.815, "2": 0.906, "3": 0.948, "4": 0.952, "5": 0.835, "6": 0.858}, "thermal_diffusivity_at_300_k_mm2_per_s": 0.344, "by_temperature_w_per_m_k": {"100 K": 0.427, "150 K": 0.596, "200 K": 0.724, "250 K": 0.818, "300 K": 0.886, "400 K": 0.97, "500 K": 1.02, "600 K": 1.04}, "notes_on_the_results": {"cautions": ["In cell 1, some interpolated modes away from Γ are imaginary, and are left out."]}}, "minimum_thermal_conductivity": {"method": "Cahill and Pohl's formula, for comparison, with the speeds of sound from Voigt's averages of VASP's r²SCAN+rVV10 elastic constants. For those a learned potential proposed how the ions follow a strain.", "known_error": "For about 75 oxides and nitrides, the value at 300 K was a median 1.0 times the measured one, and 0.7 to 1.6 for eight in ten. Such cells' Young's moduli average about a fifth under the measured ones, so the speeds are probably a tenth low.", "longitudinal_and_transverse_speeds_km_per_s": [4.85, 2.51], "at_300_k_w_per_m_k": 0.93, "at_high_temperature_w_per_m_k": 1.0}, "thermodynamics": {"method": "Our harmonic sums over the same r²SCAN+rVV10 modes of our DFT code, at constant volume.", "known_error": "They weren't checked against measurements. They leave out anharmonicity, expansion, the glass transition and the configurational entropy.", "heat_capacity_j_per_g_k": {"100 K": 0.118, "150 K": 0.177, "200 K": 0.224, "250 K": 0.258, "300 K": 0.284, "400 K": 0.316, "500 K": 0.334, "600 K": 0.346}, "vibrational_entropy_at_300_k_j_per_k_and_mole_of_atoms": 20.1, "zero_point_energy_mev_per_atom": 67.6}, "vibrations": {"method": "Our sums over the same harmonic r²SCAN+rVV10 modes and Allen–Feldman diffusivities of our DFT code, with the cells pooled. A participation ratio is 1 where all atoms share a mode's energy equally.", "known_error": "They weren't checked against measurements. In four cells of various glasses, VASP's wavenumbers agreed within about 5 cm⁻¹ (root mean square). So small a cell describes the lowest band poorly, and overstates a localised mode's participation ratio.", "columns": ["per cent of the modes", "their mean diffusivity in mm²/s", "per cent of the conductivity at 300 K", "their mean participation ratio at Γ", "per cent of the infrared intensity at Γ, by the Born charges of every cell"], "by_wavenumber_per_cm": {"0 to 50": [1.7, 0.816, 5.3, 0.18, 0.1], "50 to 100": [7.8, 0.476, 14.1, 0.24, 0.6], "100 to 150": [10.4, 0.403, 15.6, 0.26, 1.3], "150 to 200": [9.0, 0.352, 11.4, 0.32, 3.2], "200 to 250": [8.1, 0.263, 7.4, 0.34, 7.5], "250 to 300": [7.1, 0.269, 6.4, 0.35, 12.4], "300 to 350": [6.7, 0.305, 6.4, 0.34, 15.8], "350 to 400": [6.8, 0.335, 6.7, 0.35, 15.6], "400 to 450": [6.9, 0.345, 6.6, 0.34, 10.5], "450 to 500": [7.2, 0.311, 5.7, 0.33, 10.9], "500 to 550": [7.0, 0.284, 4.6, 0.32, 7.0], "550 to 600": [5.8, 0.285, 3.5, 0.3, 4.7], "600 to 650": [4.0, 0.285, 2.2, 0.27, 3.6], "650 to 700": [3.3, 0.309, 1.8, 0.29, 2.0], "700 to 750": [3.5, 0.265, 1.4, 0.24, 1.8], "750 to 800": [2.9, 0.174, 0.7, 0.16, 1.4], "800 to 850": [1.5, 0.114, 0.2, 0.07, 1.0], "850 to 900": [0.1, 0.073, 0.0, 0.04, 0.2], "900 to 950": [0.1, 0.069, 0.0, 0.03, 0.1]}}, "dielectric_response": {"method": "Perturbation theory in r²SCAN+rVV10 by our DFT code, on a shifted 2×2×2 mesh, with the ions' part from the harmonic modes at Γ. One soft mode can dominate that part in a cell, so these are medians over every cell.", "known_error": "These weren't themselves checked against measurements. In 356 oxide cells both constants were a median 2% above those of a method in VASP, whose static constant erred by about 25% against measured oxides. That one was 1.6 to 1.8 times too high for five of nine films with much La or Zr, and only 0.4 to 0.6 of the four highest measured constants, those of Nb₂O₅, SrTa₂O₆, LaLuO₃ and a bismuth borate.", "electronic_dielectric_constant": 4.49, "static_dielectric_constant": 20.4, "mean_born_charges_e": {"Hf": 5.02, "O": -2.52, "Zr": 5.22}}, "notes_on_the_results": {"remarks": ["2 of the 6 melts showed Bragg peaks at first, and ended amorphous only when cooled again, faster."]}, "run_times": ["r²SCAN+rVV10 relaxation, perturbation theory with a field and Allen–Feldman sums in our DFT code, 6 runs (99 atoms): 746 to 969 s each on 16 vCPUs (AMD EPYC)."]}